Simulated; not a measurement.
{"material": "amorphous SiO₂/largely crystalline HfO₂ with an oxide layer of 75% Be and 25% In", "family": "dipole layers between amorphous silica and largely crystalline hafnia", "design": {"dopant": "In", "codopant": "Be", "share": 75}, "added_cations_1e14_per_cm2": {"Be": 5.44, "In": 1.81}, "method": "Learned potentials made this structure. NEP89 quenched the two films, and PET-MAD relaxed them, and then, with every mass set to 25 u, melted the middle of the stack at 5000 K, held it at 3200 K for 4.5 ps, cooled it to 1400 K in 9 ps and then to 100 K, and relaxed it. r²SCAN at 500 eV (PAW, Γ point, dipole correction) then relaxed it for up to 12 steps, towards 0.12 eV/Å. Atoms tagged 0 stayed where the potentials put them, and those tagged 2 moved as one body. The undoped stacks' and crystalline oxides' values were calculated beforehand in the DFT code, with the same PAW files. A threshold shift is the vacuum step of a blank, which is the same stack with a layer of HfO₂, less this stack's.", "check_against_measurements": "This method missed its check: for six elements, differences between mean shifts were 0.32 V off, where 0.25 was allowed and predicting no change gives 0.44. That supports a large change's direction, and not its size. The other quantities are unchecked. No measured shift was compared for Be. No measured shift was compared for In.", "limits": "There is no silicon channel, gate metal or fixed charge, and the layer was put at the interface by hand. The potentials have no explicit long-range electrostatics. PET-MAD's energies favour large dipoles more than r²SCAN's do, so it probably exaggerates differences between layers. The slab's free faces can set its gap. The melt's height is fixed by an assumed volume for each oxide, which the added thickness mostly repeats.", "note": "This is one small glass. Its step scatters from glass to glass by 0.6 to 1.2 V, depending on the layer, so only the mean of many is a prediction. A state's shares are as the DFT code divides it among the atoms, and another division would give other shares.", "zero_of_the_shifts": "The blank only adds HfO₂ to HfO₂, which should shift nothing, yet its vacuum step lies 0.26 ± 0.05 V from that of the stack with no layer, for an unknown cause. So the zero of these shifts is unsure by about that much, and those from the blank were mostly more negative than the measured ones.", "threshold_shift_of_all_cells_V": {"mean": 0.143, "standard_error": 0.076, "cells": 128, "mean_from_the_stack_with_no_layer": 0.407}, "r2SCAN": {"vacuum_step_hafnia_less_silica_eV": -2.555, "slab_gap_eV": 2.984, "highest_filled_state_shares": {"O": 0.94, "Si": 0.03, "Hf": 0.0, "Be": 0.03, "In": 0.0}, "lowest_empty_state_shares": {"O": 0.42, "Si": 0.0, "Hf": 0.57, "Be": 0.0, "In": 0.01}, "threshold_shift_V": 0.853, "largest_force_left_eV_per_angstrom": 0.051, "dopants": {"Be": {"effective_coordination_number": 2.74, "oxygen_bond_angstrom": 1.54, "share_of_its_oxygens_on_Si": 0.44, "share_of_its_oxygens_on_Hf": 0.56}, "In": {"effective_coordination_number": 5.13, "oxygen_bond_angstrom": 2.153, "share_of_its_oxygens_on_Si": 0.5, "share_of_its_oxygens_on_Hf": 0.7}}, "Si_O_Si_bridges": 40, "oxygens_on_one_Si": 16, "O_O_bonds": 0}, "structure_from_the_learned_potentials": {"cell_angstrom": [10.5, 10.5, 28.0], "elements": "O O O O O Si Si Si Si O Si Si O O O O O O O O Si Si O O Si Si O O O O Si O O Si Si O O Si O O Si Si Si Si O Si O O O O O O Si Si O O O Si O O O O O Si O O O O O Si O O Hf O Hf Hf Hf Hf O O O O O O O O O O O Hf O O O O O O O O O O O O O O Hf Hf Hf O O O O O Hf Hf Hf O O O O O Hf Hf Hf Hf Hf Hf O Hf O Hf Hf O O O O O Hf Hf O O Hf O O O Be Be O Be O Be O O O O In In Be O O O Be", "tags": "01101001111001001110010101100011110000111111101110000111000000000011100122111121112121122122212112121221121221212121121212212222112211112122211211111111111111111", "positions_angstrom": [[1.5, 6.109, 8.629], [8.694, 0.259, 12.289], [1.019, 7.674, 12.542], [9.453, 1.032, 5.302], [1.199, 10.204, 11.633], [4.208, 8.184, 6.307], [9.647, 2.476, 6.097], [6.58, 6.144, 12.728], [1.555, 8.667, 11.326], [4.348, 0.09, 11.176], [7.381, 4.315, 9.62], [3.072, 6.487, 8.496], [7.533, 4.379, 7.998], [9.44, 7.201, 15.186], [8.498, 3.562, 5.684], [2.8, 2.696, 7.621], [2.03, 1.5, 9.82], [7.574, 1.329, 14.394], [3.027, 7.926, 14.32], [9.347, 2.106, 7.66], [7.524, 4.675, 6.412], [2.13, 6.874, 13.457], [7.769, 8.031, 7.741], [2.644, 1.807, 12.364], [6.704, 9.218, 7.771], [0.293, 7.118, 8.989], [8.074, 6.664, 12.252], [3.265, 4.152, 5.537], [8.193, 6.123, 6.027], [9.105, 8.671, 5.501], [1.508, 1.278, 11.356], [9.102, 3.766, 13.8], [9.199, 0.686, 9.828], [6.628, 1.227, 15.621], [9.963, 10.041, 5.813], [0.976, 9.902, 5.294], [5.645, 8.907, 6.586], [2.952, 1.328, 8.486], [6.77, 0.477, 10.49], [10.234, 4.718, 16.309], [8.315, 7.001, 10.676], [3.978, 7.01, 11.421], [8.163, 10.272, 10.894], [2.305, 4.68, 15.427], [9.745, 6.544, 10.064], [2.338, 2.895, 6.064], [8.25, 8.67, 10.549], [3.845, 6.464, 9.924], [7.291, 5.954, 9.975], [3.351, 7.867, 7.66], [0.69, 3.065, 5.932], [9.98, 10.101, 7.436], [4.397, 5.188, 6.175], [5.309, 10.491, 9.926], [5.783, 9.135, 9.128], [6.15, 4.649, 12.506], [5.934, 4.643, 5.972], [2.359, 10.478, 5.909], [3.961, 5.355, 7.743], [3.424, 9.337, 5.487], [2.252, 0.192, 7.541], [2.692, 1.472, 5.314], [4.458, 0.77, 8.749], [8.807, 7.499, 6.634], [10.143, 7.243, 7.497], [4.354, 6.725, 5.56], [0.972, 8.359, 9.82], [0.088, 2.099, 11.579], [6.081, 3.547, 10.148], [9.003, 0.622, 8.217], [7.481, 0.161, 7.787], [3.119, 6.061, 12.441], [3.878, 5.012, 22.277], [5.028, 3.261, 22.702], [2.105, 8.519, 18.233], [3.36, 5.401, 18.68], [9.283, 1.83, 13.441], [1.609, 1.089, 15.78], [10.278, 3.27, 22.706], [6.235, 10.281, 18.973], [0.109, 1.0, 14.605], [5.116, 4.964, 17.877], [2.586, 3.268, 22.653], [6.639, 3.066, 19.062], [5.349, 5.012, 20.888], [5.392, 2.29, 15.863], [1.409, 6.616, 18.998], [5.348, 8.514, 20.886], [10.275, 10.27, 22.701], [5.749, 8.406, 17.987], [7.833, 10.268, 22.651], [7.875, 8.518, 20.694], [5.349, 1.515, 20.883], [4.053, 9.677, 17.729], [2.584, 10.265, 22.648], [1.377, 10.099, 19.112], [2.018, 9.527, 16.378], [2.628, 1.52, 20.694], [9.262, 10.458, 18.84], [2.626, 8.519, 20.689], [2.253, 5.173, 16.995], [5.025, 10.264, 22.698], [5.023, 6.762, 22.701], [3.858, 7.303, 18.534], [3.834, 9.274, 15.497], [1.214, 10.27, 21.176], [8.334, 1.795, 18.702], [7.877, 5.016, 20.696], [10.274, 6.767, 22.702], [5.127, 7.733, 16.208], [7.832, 6.771, 22.652], [3.152, 8.408, 11.373], [6.467, 3.264, 21.176], [5.008, 1.03, 17.739], [1.217, 3.271, 21.178], [2.049, 3.071, 15.234], [6.617, 6.878, 19.067], [7.878, 1.52, 20.695], [0.634, 1.464, 17.562], [7.835, 3.268, 22.653], [0.158, 4.963, 18.145], [3.876, 8.513, 22.274], [9.126, 8.517, 22.279], [7.348, 4.959, 18.502], [6.463, 6.764, 21.177], [9.13, 5.017, 22.28], [2.582, 6.769, 22.644], [3.881, 1.514, 22.277], [9.129, 3.602, 18.58], [8.834, 5.362, 14.999], [6.465, 10.266, 21.176], [0.098, 8.519, 20.889], [1.485, 3.553, 19.005], [3.223, 1.822, 17.71], [7.472, 5.012, 16.529], [10.459, 8.41, 17.525], [9.13, 1.519, 22.28], [8.92, 8.293, 18.825], [0.1, 1.523, 20.89], [2.627, 5.014, 20.692], [1.212, 6.768, 21.173], [3.907, 4.689, 14.978], [5.084, 2.346, 12.486], [0.098, 5.018, 20.887], [9.358, 8.076, 16.346], [0.195, 0.204, 18.348], [5.465, 7.175, 12.062], [1.868, 2.2, 18.335], [3.363, 0.618, 14.805], [4.075, 1.342, 11.918], [1.518, 5.71, 14.442], [7.833, 8.421, 17.233], [7.37, 1.408, 17.061], [9.137, 6.25, 18.65], [5.517, 5.672, 15.844], [4.036, 2.656, 14.196], [5.781, 3.482, 11.638], [6.826, 6.232, 14.35], [8.686, 3.528, 10.213], [5.732, 10.362, 16.014], [9.528, 2.356, 10.445]]}, "structure_after_r2SCAN": {"cell_angstrom": [10.5, 10.5, 28.0], "elements": "O O O O O Si Si Si Si O Si Si O O O O O O O O Si Si O O Si Si O O O O Si O O Si Si O O Si O O Si Si Si Si O Si O O O O O O Si Si O O O Si O O O O O Si O O O O O Si O O Hf O Hf Hf Hf Hf O O O O O O O O O O O Hf O O O O O O O O O O O O O O Hf Hf Hf O O O O O Hf Hf Hf O O O O O Hf Hf Hf Hf Hf Hf O Hf O Hf Hf O O O O O Hf Hf O O Hf O O O Be Be O Be O Be O O O O In In Be O O O Be", "tags": "01101001111001001110010101100011110000111111101110000111000000000011100122111121112121122122212112121221121221212121121212212222112211112122211211111111111111111", "positions_angstrom": [[1.5, 6.109, 8.629], [8.628, 0.427, 12.291], [0.924, 7.835, 12.433], [9.453, 1.032, 5.302], [1.101, 10.318, 11.557], [4.208, 8.184, 6.307], [9.647, 2.476, 6.097], [6.462, 6.332, 12.68], [1.474, 8.799, 11.21], [4.4, 0.175, 11.222], [7.345, 4.382, 9.614], [3.072, 6.487, 8.496], [7.533, 4.379, 7.998], [9.225, 7.51, 15.177], [8.498, 3.562, 5.684], [2.8, 2.696, 7.621], [2.028, 1.55, 9.806], [7.415, 1.642, 14.313], [2.851, 8.234, 14.263], [9.347, 2.106, 7.66], [7.524, 4.675, 6.412], [2.019, 7.121, 13.416], [7.769, 8.031, 7.741], [2.587, 1.888, 12.342], [6.704, 9.218, 7.771], [0.29, 7.129, 8.975], [8.002, 6.747, 12.244], [3.265, 4.152, 5.537], [8.193, 6.123, 6.027], [9.105, 8.671, 5.501], [1.45, 1.387, 11.322], [8.988, 4.034, 13.788], [9.206, 0.734, 9.825], [6.474, 1.54, 15.546], [9.963, 10.041, 5.813], [0.976, 9.902, 5.294], [5.645, 8.907, 6.586], [2.952, 1.328, 8.486], [6.777, 0.541, 10.447], [10.022, 5.051, 16.309], [8.314, 7.072, 10.67], [3.908, 7.163, 11.376], [8.158, 10.355, 10.903], [2.147, 4.967, 15.401], [9.752, 6.597, 10.09], [2.338, 2.895, 6.064], [8.266, 8.748, 10.578], [3.81, 6.477, 9.94], [7.296, 6.033, 9.944], [3.351, 7.867, 7.66], [0.69, 3.065, 5.932], [9.98, 10.101, 7.436], [4.397, 5.188, 6.175], [5.315, 10.524, 9.933], [5.791, 9.155, 9.144], [5.96, 4.852, 12.494], [5.934, 4.643, 5.972], [2.359, 10.478, 5.909], [3.961, 5.355, 7.743], [3.424, 9.337, 5.487], [2.252, 0.192, 7.541], [2.692, 1.472, 5.314], [4.458, 0.77, 8.749], [8.807, 7.499, 6.634], [10.143, 7.243, 7.497], [4.354, 6.725, 5.56], [0.909, 8.448, 9.72], [0.049, 2.237, 11.54], [6.016, 3.676, 10.147], [9.003, 0.622, 8.217], [7.481, 0.161, 7.787], [3.063, 6.293, 12.475], [3.621, 5.361, 22.241], [4.771, 3.61, 22.666], [1.864, 8.867, 18.174], [3.142, 5.75, 18.64], [9.138, 2.104, 13.357], [1.415, 1.406, 15.746], [10.021, 3.62, 22.67], [6.015, 10.658, 18.927], [-0.072, 1.298, 14.57], [4.896, 5.33, 17.838], [2.329, 3.618, 22.616], [6.381, 3.392, 19.011], [5.092, 5.361, 20.852], [5.241, 2.616, 15.794], [1.172, 6.956, 18.96], [5.091, 8.863, 20.849], [10.018, 10.619, 22.665], [5.527, 8.754, 17.928], [7.576, 10.617, 22.615], [7.618, 8.867, 20.658], [5.092, 1.864, 20.847], [3.856, 10.029, 17.648], [2.327, 10.614, 22.612], [1.137, 10.436, 19.076], [1.814, 9.83, 16.323], [2.371, 1.87, 20.657], [9.047, 10.819, 18.822], [2.369, 8.868, 20.653], [2.074, 5.469, 16.963], [4.768, 10.613, 22.662], [4.766, 7.111, 22.664], [3.61, 7.657, 18.477], [3.648, 9.591, 15.441], [0.957, 10.62, 21.139], [8.092, 2.142, 18.662], [7.62, 5.366, 20.66], [10.017, 7.116, 22.666], [4.946, 8.05, 16.165], [7.575, 7.12, 22.615], [3.074, 8.546, 11.225], [6.21, 3.614, 21.14], [4.807, 1.385, 17.647], [0.96, 3.62, 21.141], [1.86, 3.372, 15.187], [6.364, 7.23, 19.032], [7.621, 1.869, 20.659], [0.448, 1.801, 17.524], [7.578, 3.617, 22.617], [-0.088, 5.306, 18.139], [3.619, 8.862, 22.238], [8.87, 8.866, 22.243], [7.106, 5.309, 18.458], [6.206, 7.113, 21.141], [8.873, 5.366, 22.244], [2.325, 7.118, 22.608], [3.624, 1.863, 22.241], [8.881, 3.952, 18.578], [8.67, 5.667, 14.947], [6.208, 10.615, 21.14], [-0.159, 8.868, 20.853], [1.237, 3.882, 18.981], [3.04, 2.199, 17.702], [7.29, 5.336, 16.504], [10.234, 8.747, 17.49], [8.873, 1.869, 22.244], [8.703, 8.659, 18.797], [-0.157, 1.872, 20.853], [2.37, 5.363, 20.655], [0.955, 7.117, 21.137], [3.74, 4.963, 14.948], [4.982, 2.526, 12.458], [-0.159, 5.367, 20.851], [9.119, 8.406, 16.32], [-0.029, 0.57, 18.316], [5.402, 7.386, 11.983], [1.665, 2.552, 18.296], [3.202, 0.954, 14.834], [4.042, 1.447, 11.905], [1.365, 6.004, 14.423], [7.623, 8.773, 17.205], [7.228, 1.746, 16.976], [8.892, 6.607, 18.635], [5.332, 5.983, 15.789], [3.88, 2.942, 14.117], [5.663, 3.664, 11.615], [6.665, 6.474, 14.301], [8.616, 3.575, 10.253], [5.57, 10.683, 15.956], [9.489, 2.407, 10.394]]}, "run_times": ["melt and quench of 2 cells with the learned potential PET-MAD, 64 runs (161 atoms): 4,097 to 6,039 s each on 4 vCPUs (AMD EPYC).", "r²SCAN relaxation, 128 runs (161 atoms): 120 to 942 s each on 16 vCPUs (AMD EPYC, Intel Xeon).", "HSE06 single point, 4 runs (161 atoms): 430 to 622 s each on 16 vCPUs (AMD EPYC)."]}